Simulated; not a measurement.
{"formula": "NaMgF3", "space_group": "Pnma", "property": "a first look at the mean thermal expansion and, from orthorhombic up, each axis's", "method": {"name": "quasi-harmonic phonons in a learned potential, starting from the crystal as relaxed in r²SCAN", "program": "the learned potential PET-OMAD", "settings": {"potential": "PET-OMAD"}, "run_in": "PET-OMAD", "by_quantity": ["bulk modulus: PET-OMAD, Reuss's bound at 300 K, on a structure that the potential relaxed and DFT didn't", "Grüneisen parameter: PET-OMAD, quasi-harmonic to first order, on a structure that the potential relaxed and DFT didn't, at 300 K", "heat capacity: PET-OMAD, quasi-harmonic to first order, at constant pressure, on a structure that the potential relaxed and DFT didn't, at 300 K", "linear thermal expansion: PET-OMAD, quasi-harmonic to first order, on a structure that the potential relaxed and DFT didn't, at 300 K; a mean over directions"], "in_general": "The potential, not DFT, relaxes the crystal, whose phonons are calculated with it pulled and pushed. Grüneisen's relation gives the expansion, at the volume of 0 K. A potential's phonons can change erratically with strain. Which axis expands most is often wrong. The potential gives the forces and stresses. Our own scripts relax the crystal and take its compliance and force constants by finite differences, phonopy interpolates those, and the scripts sum over the modes.", "caveats": ["In our test PET-OMAD ranked the axes rightly for only 11 of 22 crystals. It leaves out electrons, spins, defects, melting and other changes of phase, and any anharmonicity beyond the modes' shift with strain.", "This first-order formula was chosen here over the full quasi-harmonic one because it matched measured expansions better, and this crystal may have been among those compared."]}, "caution": "Some of these results are doubtful; see the notes after them.", "structure": {"cell": {"a": 5.483, "b": 7.623, "c": 5.319}, "sites": [["Na", "4c", 0.0524, 0.25, 0.486], ["Mg", "4a", 0, 0, 0], ["F", "4c", 0.469, 0.25, 0.5951], ["F", "8d", 0.204, 0.5498, 0.7011]], "relaxed_in": "r²SCAN", "starting_structure": "a measured one from the Crystallography Open Database"}, "values": {"mean_linear_thermal_expansion_at_300_K_by_a_learned_potential_in_10⁻⁶/K": 25.8, "mean_linear_thermal_expansion_from_300_to_1000_K_by_a_learned_potential_in_10⁻⁶/K": null, "mean_Grüneisen_parameter_at_300_K_by_a_learned_potential": 1.69, "thermal_pressure_coefficient_at_300_K_by_a_learned_potential_in_MPa/K": 5.21, "Reuss_bulk_modulus_at_300_K_by_a_learned_potential_in_GPa": "63.6 (and 71.0 at 0 K without vibrations)", "heat_capacity_at_constant_pressure_at_300_K_by_a_learned_potential_in_J/(K·mol_of_atoms)": 22.3, "thermal_expansion_along_a_at_300_K_by_a_learned_potential_in_10⁻⁶/K": 10.2, "thermal_expansion_along_b_at_300_K_by_a_learned_potential_in_10⁻⁶/K": 27.2, "thermal_expansion_along_c_at_300_K_by_a_learned_potential_in_10⁻⁶/K": 40.0}, "notes_on_the_results": {"notes": ["Thermal expansion, quasi-harmonic to first order, in the learned potential PET-OMAD, which learned PBEsol. The potential itself relaxed the crystal, to 11.36 Å³ per atom, and every value here is for that structure, which DFT didn't relax. The phonons are on a dense mesh, with the crystal pulled and pushed a little. The axes are those of its cell in Pnma, with a = 5.51, b = 7.68 and c = 5.37 Å. The values along them are very unsure: the length of our pulls alone can part two equivalent directions by 10 × 10⁻⁶/K, as it did when hcp Zr was treated as orthorhombic. In our test PET-OMAD ranked the axes rightly for only 11 of 22 crystals. It leaves out electrons, spins, defects, melting and other changes of phase, and any anharmonicity beyond the modes' shift with strain.", "At 300 K the mean linear coefficient is 25.8 × 10⁻⁶/K: 10.2 along a, 27.2 along b and 40.0 along c. The mean coefficient is 13.9 at 100 K, 22.6 at 200 K, 27.2 at 400 K and 27.9 at 500 K. By 700 K its length along an axis has changed by over 1.7%, beyond which this first-order theory isn't trusted. At face value, and if the crystal stays solid, it gives an average of 28.2 from 300 to 1000 K, which isn't counted as a result. The modes and the stiffness are kept as at 0 K, so a real crystal's coefficient usually rises further when hot.", "At 300 K the coefficient is the mean Grüneisen parameter, 1.69, times the heat capacity, 3.09 J/(K cm³), over three times the bulk modulus, 67.2 GPa by Reuss's bound, all at the volume that zero-point motion gives at 0 K. The first two multiply to the thermal pressure coefficient, by which the pressure rises at fixed volume: 5.21 MPa/K.", "The lowest third of the modes, at 129 cm⁻¹ on average and with 52% of their kinetic energy on F, have a Grüneisen parameter of 2.00, and add 11.5 × 10⁻⁶/K to the mean coefficient. For the middle third (241 cm⁻¹, 68% on F) those are 1.71 and 9.1, and for the highest (421 cm⁻¹, 60% on F) 1.23 and 5.3.", "If the cell were held, the thermal pressure would grow by 4.28 along a, 5.21 along b and 5.89 along c, in MPa/K. The compliances that turn that into strain, at the volume of 0 K, are S₁₁ = 9.86, S₂₂ = 8.76, S₃₃ = 10.7, S₁₂ = −2.17, S₁₃ = −3.51 and S₂₃ = −1.55 per TPa.", "Zero-point motion changes the static crystal's volume by +1.50%, and warming to 300 K by a further +1.48%. That takes the bulk modulus from the static crystal's 71.0 GPa to 63.6. The heat capacity at 300 K is 21.5 J/(K·mol of atoms) at constant volume, and 22.3 at constant pressure."], "on_the_method": {"caveats": ["The phonons are on a dense mesh, with the crystal pulled and pushed a little. The axes are those of its cell in Pnma, with a = 5.51, b = 7.68 and c = 5.37 Å. The values along them are very unsure: the length of our pulls alone can part two equivalent directions by 10 × 10⁻⁶/K, as it did when hcp Zr was treated as orthorhombic."]}}, "run_times": {"this_calculation": ["The learned potential PET-OMAD, relaxation (20 atoms): 17 s on 4 vCPUs (AMD EPYC).", "The learned potential PET-OMAD, relaxation, and quasi-harmonic phonons in supercells (20-atom unit cell): 6.5 min on 4 vCPUs (AMD EPYC).", "Together these used 27 vCPU-minutes."]}}